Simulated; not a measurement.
{"formula": "Ag2In4Sn", "space_group": "Cm", "property": "electric field gradients and quadrupole couplings", "method": {"name": "r²SCAN", "program": "dft", "known_error": "In our tests on 74 crystals, 83 quadrupole couplings of various elements lay typically 10% from the measured ones, and within 25% four times in five, though small ones can be far off."}, "notes": ["The gradients are for atoms at rest. Vzz is the tensor's principal value of largest size. A coupling is the size of eQVzz/h, for the isotope's tabulated quadrupole moment Q (Stone, IAEA, INDC(NDS)-0833, 2021). A site's number counts its element's sites in the structure's order.", "Spin–orbit coupling is left out, which can move the gradients at and beside In and Sn. In our tests it moved some heavy elements' by next to nothing, and Bi's in Bi₂Se₃ by over half.", "The remaining notes are on the crystal's structure and ground state.", "r²SCAN puts grey tin, the reference for Sn, about 0.1 eV per atom too far below white tin, the metal (against the real difference in Mehl et al., arXiv:2010.07168). So a metal's formation energy can be about 0.1 eV too high for each Sn atom, as our fit to measured intermetallics also finds, with a wide scatter. That changes its energy above the hull only where elemental Sn is a competing phase."], "caution": "Some of these results are doubtful; see the notes after them.", "values": {"sites": {"Ag1": {"Vzz_1e21_V_per_m2": -4.0, "asymmetry": 0.63}, "Ag2": {"Vzz_1e21_V_per_m2": 4.1, "asymmetry": 0.96}, "Ag3": {"Vzz_1e21_V_per_m2": 4.57, "asymmetry": 0.29}, "In1": {"Vzz_1e21_V_per_m2": -4.06, "asymmetry": 0.67, "Vzz_axis": "towards a neighbouring Ag", "isotope": "115In", "quadrupole_coupling_size_MHz": 75.8, "highest_NQR_line_MHz": 12.2}, "In2": {"Vzz_1e21_V_per_m2": -11.4, "asymmetry": 0.2, "Vzz_axis": "at 21° to its shortest bond (to Ag)", "isotope": "115In", "quadrupole_coupling_size_MHz": 212, "highest_NQR_line_MHz": 35.2}, "In3": {"Vzz_1e21_V_per_m2": -2.83, "asymmetry": 0.08, "Vzz_axis": "towards a neighbouring Ag", "isotope": "115In", "quadrupole_coupling_size_MHz": 52.8, "highest_NQR_line_MHz": 8.8}, "In4": {"Vzz_1e21_V_per_m2": -4.17, "asymmetry": 0.07, "Vzz_axis": "at 53° to its shortest bond (to Ag)", "isotope": "115In", "quadrupole_coupling_size_MHz": 77.8, "highest_NQR_line_MHz": 13.0}, "In5": {"Vzz_1e21_V_per_m2": 6.33, "asymmetry": 0.62, "Vzz_axis": "at 77° to its shortest bond (to Ag)", "isotope": "115In", "quadrupole_coupling_size_MHz": 118, "highest_NQR_line_MHz": 19.1}, "In6": {"Vzz_1e21_V_per_m2": 7.13, "asymmetry": 0.16, "Vzz_axis": "at 72° to its shortest bond (to Ag)", "isotope": "115In", "quadrupole_coupling_size_MHz": 133, "highest_NQR_line_MHz": 22.1}, "Sn1": {"Vzz_1e21_V_per_m2": 11.8, "asymmetry": 0.32}, "Sn2": {"Vzz_1e21_V_per_m2": -3.41, "asymmetry": 0.74}}}, "structure": {"cell": {"a": 11.501, "b": 8.643, "c": 7.678, "beta": 112.76}, "sites": [["Ag", "2a", 0, 0, 0], ["Ag", "2a", -0.033, 0, 0.3484], ["Ag", "4b", 0.094, 0.2841, -0.093], ["In", "2a", 0.1206, 0, 0.7368], ["In", "2a", 0.2103, 0, 0.3555], ["In", "2a", 0.6916, 0, 0.2216], ["In", "2a", 0.7183, 0, 0.7269], ["In", "4b", 0.3589, 0.2524, 0.0803], ["In", "4b", 0.3754, 0.2831, 0.5568], ["Sn", "2a", 0.3921, 0, 0.8221], ["Sn", "2a", 0.4803, 0, 0.3622]], "relaxed_in": "r²SCAN", "starting_structure": "a calculated one from the Alexandria database"}, "ground_state": {"method": "r²SCAN", "program": "dft", "energy_above_hull_meV_per_atom": 119, "magnetic_order": "none"}, "notes_on_the_results": {"notes": ["At In1, a coarser mesh of k-points changes the gradient by 6%.", "At In3, a coarser mesh of k-points changes the gradient by 11%.", "By Löwdin's projections, In2's p orbital along the axis of Vzz holds 0.71 electrons, and the two across it 0.54 each on average; In5's p orbital along the axis of Vzz holds 0.61 electrons, and the two across it 0.69 each on average; In6's p orbital along the axis of Vzz holds 0.56 electrons, and the two across it 0.66 each on average. These counts move charge from anions to cations, so they compare only between sites with like neighbours, and to about 0.03 electron. In our tests an imbalance of under 0.2 electron followed the gradient poorly.", "At Ag1, Ag2, Ag3, Sn1 and Sn2, a coarser mesh of k-points may change the gradient by up to a quarter, or by 0.04 × 10²¹ V/m² where it is small.", "Where the asymmetry is near 1, Vzz's sign and axis say little.", "The remaining notes are on the crystal's structure and ground state.", "The crystal's relaxation moved far from the starting structure."]}, "run_times": {"this_property": ["r²SCAN single point with electric field gradients, 2 runs (14 atoms): 50 s (245 k-points) and 88 s (540 k-points) on 16 vCPUs (Intel Xeon).", "r²SCAN single point (14 atoms, 245 k-points): 74 s on 16 vCPUs (Intel Xeon).", "Together these used 57 vCPU-minutes."]}}